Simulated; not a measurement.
{"formula": "ZnFe2O4", "space_group": "Fd-3m", "property": "the elastic constants, and the bulk, shear and Young's moduli", "method": {"name": "small strains, starting from the crystal as relaxed in PBE+U (U = 3.5 eV on Fe)", "program": "our DFT code", "run_in": "PBE+U", "as_run": ["Our DFT code strained the relaxed crystal, in PBE+U."], "in_general": "The cell is strained slightly along each independent direction, its atoms are relaxed, and the elastic constants are read from the stresses, in the ground state's own method and magnetic order. The moduli are Hill's means for a dense polycrystal at 0 K. They say how a perfect crystal gives at first, and nothing of when it yields or breaks. Our DFT code, VASP or ABINIT gives the forces and stresses, and our own scripts fit the constants to them. Outside our DFT code they also relax the atoms, and they correct VASP's stress for its cutoff."}, "notes": ["Our DFT code strained the relaxed crystal, in PBE+U."], "structure": {"origin_choice": 2, "cell": {"a": 8.548}, "sites": [["Zn", "8a", 0.125, 0.125, 0.125], ["Fe", "16d", 0.5, 0.5, 0.5], ["O", "32e", 0.2604, 0.2604, 0.2604]], "relaxed_in": "PBE+U (U = 3.5 eV on Fe)", "starting_structure": "a measured one from the Crystallography Open Database"}, "values": {"bulk_modulus_in_GPa": 159, "shear_modulus_in_GPa": 66, "Young's_modulus_in_GPa": 175}, "notes_on_the_results": {"notes": ["Elastic constants in GPa (atoms relaxed under strains of about 1%, averaged over magnetic domains): C₁₁ = 222, C₁₂ = 127, C₄₄ = 83.3.", "A polycrystal, by Hill's mean: bulk modulus 159 GPa, shear modulus 66.4 GPa, Young's modulus 175 GPa, Poisson's ratio 0.32."]}, "run_times": {"this_calculation": ["Our DFT code, PBE+U relaxation in a fixed cell for the elastic constants, 5 runs (28 atoms, 64 k-points, spin-polarised): from 39 s (1 step) to 6.5 min (5 steps) on 16 vCPUs (Intel Xeon), summing to 12 min."]}}